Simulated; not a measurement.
{"formula": "Ba2Ga5Ge", "space_group": "Cmcm", "property": "plasma frequency and Fermi velocity", "method": {"name": "r²SCAN", "program": "The DFT code and BoltzTraP2 26.3.1", "known_error": "In our tests on 28 metals, its plasma frequencies missed the measured ones by 13% in the median and were mostly too high, most of all in the magnets Fe and FeSn, at 1.7 and 2.6 times the measured."}, "notes": ["BoltzTraP2 interpolated the bands from 240 irreducible k-points. The sums over the Fermi surface are at 300 K, without spin–orbit coupling. The plasma frequency is Drude's, unscreened. All electrons are taken to have one mean free path λ, which isn't calculated. Correlations that make electrons heavier are left out."], "values": {"plasma_frequency_eV": 2.42, "rms_fermi_velocity_1e5_m_per_s": 4.34, "resistivity_times_mean_free_path_1e-16_ohm_m2": 39.8, "lowest_plasma_frequency_eV": 2.12, "highest_plasma_frequency_eV": 2.91, "resistivity_times_mean_free_path_along_best_axis_1e-16_ohm_m2": 30.6, "resistivity_times_mean_free_path_along_worst_axis_1e-16_ohm_m2": 48.0}, "structure": {"cell": {"a": 4.583, "b": 19.388, "c": 9.014}, "sites": [["Ba", "4a", 0, 0, 0], ["Ba", "4c", 0, 0.2095, 0.25], ["Ga", "4c", 0, 0.4305, 0.25], ["Ga", "8f", 0, 0.1683, 0.6135], ["Ga", "8f", 0, 0.3629, 0.5039], ["Ge", "4c", 0, 0.569, 0.25]], "relaxed_in": "r²SCAN", "starting_structure": "a calculated one from the Alexandria database"}, "ground_state": {"method": "r²SCAN", "program": "dft", "energy_above_hull_meV_per_atom": 67, "magnetic_order": "none"}, "notes_on_the_results": {"notes": ["The plasma frequency is 2.91 eV along a, 2.15 along b and 2.12 along c, with a root mean square of 2.42. On their own k-mesh, these sums have 0.30 states per eV and atom at the Fermi level.", "The resistivity times λ is 30.6 × 10⁻¹⁶ Ω m² along a, 45.6 along c and 48.0 along b, with a harmonic mean of 39.8."]}, "run_times": {"this_property": ["r²SCAN single point with band energies, 5 runs (16 atoms, 144 k-points): from 13 s (bands at 42 k-points) to 58 s (bands at 320 k-points) on 16 vCPUs, summing to 2.5 min.", "BoltzTraP2, band interpolation and Boltzmann transport, 3 runs (16 atoms, 6 bands): from 2 s (120 irreducible k-points) to 4 s (42 irreducible k-points) on 4 vCPUs (Intel Xeon), summing to 9 s.", "Together these used 41 vCPU-minutes."]}}